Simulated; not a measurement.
{"step": "Al(CH3O)(CH3)2* → Al(CH3O)(CH3)* + CH3*", "face": "D0₂₃-ZrAl₃(110)", "about": "Part of a network of reactions for the thermal atomic layer deposition of ZrAl3 on itself. The slab was cut from the crystal at rev-vdW-DF2's lattice (a = 4.007, c = 17.296 Å), and is 8.6 Å thick, with its lowest 57% of atoms held and Al outermost. In rev-vdW-DF2 it had the lowest surface energy of 26 endings of 5 low-index faces that aren't polar, each in its smallest cell, at chemical potentials midway between those of the film's equilibria with its two neighbouring solids. In rev-vdW-DF2's tests of this slab with Cl, CO and an adatom, a finer k-mesh than the energies' moved an energy of adsorption by up to 0.03 eV (1.9%), a wider cell (where the site was the same) by 0.01 eV (0.7%), and more held layers by 0.05 eV (3.6%), where the percentages are of those energies' mean size. The film is taken to be this form of the crystal, though it may grow in another, or be amorphous.", "method": "Plane-wave PAW DFT in our DFT code. rev-vdW-DF2 made the structures and vibrations, from starts that learned potentials proposed, and r²SCAN+rVV10, optB88-vdW and RPBE are single points on those structures. optB88-vdW is close kin to rev-vdW-DF2, so their agreement shows little, and RPBE has no dispersion, so it binds large fragments too weakly. A star marks what is adsorbed. Each fragment is alone in its cell on a clean face, where a film that grows is crowded and rough. Energies are electronic, with no zero-point energy unless they say so. The slab is Al66Zr18, with its lowest 48 atoms held, in a cell of 1.47 nm² by 25 Å, with a dipole correction. Its k-mesh is 2×2 shifted for structures and 3×3 shifted for energies, which are extrapolated from a Gaussian smearing of 0.2 eV. Each energy had a search for lower electronic states. rev-vdW-DF2's also tested for a magnet, and the other methods have spin only where it found one. Wavenumbers are with the slab held still, so by the reduced mass the stretch of a bond to one of its atoms is too low, by up to about half where that atom is much the lighter. Reactants and products are each at their lowest found, and apart, from runs that aren't among those timed here. Free molecules and solids were relaxed in rev-vdW-DF2 too, in cells and meshes of their own, and each method has one cutoff for them and the slab. Atoms count as bonded within 1.22 times the sum of their covalent radii plus 0.1 Å, and hollows of different stacking aren't told apart.", "search": "The learned potential PET-MAD began 18 scans and 40 guesses with the bonds half made, and refined the lowest, which it also tried at 24 other places. Another learned potential climbed from 32 copies of the lowest tops. DFT tried 3 of the lowest paths, and a lower one may exist. Moves between sites and conformers are taken to be faster than the step. One calculator jumped between all these structures, which is the likely cause of any warning on its trajectory's energy.", "known_errors": ["Against 15 barriers of small molecules on Ru, Rh, Ir and NiAl, derived from measurements (three are those of functionals that match molecular beams, one of them RPBE), the mean absolute error was 0.41 eV (46% of the mean size) in rev-vdW-DF2, 0.50 (55%) in r²SCAN+rVV10, 0.35 (39%) in optB88-vdW and 0.16 (18%) in RPBE. On average rev-vdW-DF2 put the 7 from the gas 0.56 eV (77%) too low, the 5 splittings on the surface 0.29 eV (31%) too low and the 3 recombinations 0.28 eV (22%) too high. In rev-vdW-DF2, 29 differences between them of over 0.2 eV (0.87 on average) were 58% off, and 86% had the right sign. So rev-vdW-DF2 missed our pass mark (0.2 eV and 25%, with differences under 50% off and 85% right in sign). RPBE met it. Trends between faces are barely tested. No measured case had a halogen, a precursor or a large ligand, or was on Mo or a silicide.", "In all 26 whole reactions that were checked against tabulated enthalpies (of metal halides, carbonyls and RuO₄), all four methods put the way from the gaseous precursor to the film too far uphill, by a mean 1.6 to 1.9 eV a molecule (47% to 57% of the mean size). Their spread doesn't show this error, and how it's shared among the steps is unknown.", "A random 162 steps were searched again on PET-MAD alone, about three times as hard and from another seed. In rev-vdW-DF2 its top was over 0.1 eV lower (about 14% of a typical barrier) in 24, and that much higher in 11. Only 10 of the lower ones were converged saddles that lead to the products, and those were at most 0.5 eV lower.", "As a test of the program alone, VASP made r²SCAN+rVV10 single points on the same structures for 1099 steps of smaller fragments without spin. Its barriers differed from our DFT code's by a mean 0.004 eV (0.6% of their mean size), and by at most 0.03."], "outcome": "On the lowest proposed path DFT found no saddle, and its start relaxed straight to the products. The top is no stationary point: DFT relaxed it with its reacting coordinates held where PET-MAD's path was highest, and with springs on any other bond within the adsorbate that was about to part.", "top_above_the_reactants_eV": {"rev-vdW-DF2": -0.07, "r²SCAN+rVV10": -0.07, "optB88-vdW": -0.07, "RPBE": -0.08, "range": "0.01 eV, of values near zero (0.00 eV without RPBE)"}, "top_above_the_free_molecule_eV": {"rev-vdW-DF2": -2.01, "r²SCAN+rVV10": -2.23, "optB88-vdW": -2.0, "RPBE": -1.03, "range": "1.20 eV, 66% of their mean size (0.23 eV without RPBE)", "signs": "agree"}, "reaction_energy_eV": {"rev-vdW-DF2": -0.1, "r²SCAN+rVV10": -0.02, "optB88-vdW": -0.1, "RPBE": -0.26, "range": "0.24 eV, 200% of their mean size (0.08 eV without RPBE)", "signs": "too near zero to tell"}, "rates": {"about": "By transition-state theory, at kT/h over the highest in free energy of the top and the two sides, with no tunnelling, diffusion or count of equivalent paths. Where two fragments meet, a constant is per site, and is to be multiplied by both coverages. The adsorbate's atoms vibrate harmonically on a rigid slab, with imaginary modes and those under 50 cm⁻¹ raised to that, which understates the entropy of what is loosely bound.", "°C": [200, 300, 400], "forward": {"rev-vdW-DF2_zero_point_change_to_the_top_eV": -0.02, "rev-vdW-DF2_prefactor_over_the_top_at_300_°C_per_s": "2.9e+12", "log10_rate_constant_per_s": {"rev-vdW-DF2": [13.0, 13.1, 13.1], "r²SCAN+rVV10": [13.0, 13.1, 13.1], "optB88-vdW": [13.0, 13.1, 13.1], "RPBE": [13.0, 13.1, 13.1], "range": [0.0, 0.0, 0.0], "range_without_RPBE": [0.0, 0.0, 0.0]}}, "backward": {"rev-vdW-DF2_zero_point_change_to_the_top_eV": 0.0, "rev-vdW-DF2_prefactor_over_the_top_at_300_°C_per_s": "3.1e+11", "log10_rate_constant_per_s": {"rev-vdW-DF2": [10.9, 11.1, 11.3], "r²SCAN+rVV10": [11.7, 11.8, 11.9], "optB88-vdW": [10.8, 11.0, 11.2], "RPBE": [9.1, 9.7, 10.1], "range": [2.6, 2.1, 1.8], "range_without_RPBE": [0.9, 0.8, 0.7]}}, "from_the_gas": {"about": "Of an ideal gas that is trapped at every collision, and then either leaves or takes this step, on 15 sites a nm².", "collisions_per_site_and_s_at_10_Pa": [8600.0, 7800.0, 7200.0], "log10_chance_per_collision": {"rev-vdW-DF2": [0.0, 0.0, 0.0], "r²SCAN+rVV10": [0.0, 0.0, 0.0], "optB88-vdW": [0.0, 0.0, 0.0], "RPBE": [0.0, 0.0, 0.0], "range": [0.0, 0.0, 0.0], "range_without_RPBE": [0.0, 0.0, 0.0]}}}, "in_rev-vdW-DF2": {"apart": {"Al(CH3O)(CH3)2*": "Al to 2 Al and 1 Zr; C to 1 Al; O to 1 Al", "Al(CH3O)(CH3)*": "Al to 4 Al and 1 Zr; O to 1 Al", "CH3*": "C to 1 Al"}, "along_the_path": {"top": {"eV_against_the_top_on_the_structures_mesh": 0.0, "parting_Al1–C2_Å": 2.39, "bonded": "Al to 3 Al and 1 Zr; C to 1 Al; O to 1 Al"}, "after": {"eV_against_the_top_on_the_structures_mesh": -0.13, "parting_Al1–C2_Å": 3.29, "bonded": "Al to 4 Al and 1 Zr; C to 1 Al; O to 1 Al"}}, "at_the_top": {"bonds_to_the_slab_Å": {"Al1–Al(s)": [2.72, 2.92, 3.08], "Al1–Zr(s)": [2.9], "C2–Al(s)": [2.11], "O14–Al(s)": [1.89]}, "own_bonds_Å": {"Al1–C2": 2.39, "Al1–C6": 1.98, "Al1–O14": 1.87, "C10–O14": 1.44}, "bader_charge_e": -1.05, "bader_charges_e": {"Al1": 1.44, "C2": -0.84, "C6": -0.7, "C10": 0.47, "O14": -1.46}, "work_function_eV": {"clean": 4.21, "with_it": 3.87}, "d_band_centre_of_the_bonded_atoms_when_clean_eV": 1.24, "largest_move_of_a_slab_atom_Å": 0.2, "wavenumbers_cm-1": "57 71 77 92 94 108 132 138 147 162 198 216 230 374 394 480 526 598 627 642 657 995 1130 1155 1183 1190 1385 1393 1400 1409 1423 1439 1444 2901 2909 2920 2948 2978 2985 2990 2991 3017", "structure_Å": "Al1 0.00 0.00 1.38; C2 -0.11 2.24 2.22; H3 0.94 2.53 2.36; H4 -0.73 3.11 2.51; H5 -0.37 1.51 3.01; C6 -0.92 -0.93 2.87; H7 -1.13 -1.98 2.59; H8 -1.89 -0.47 3.12; H9 -0.32 -0.96 3.79; C10 2.65 -0.01 2.80; H11 3.12 0.98 2.76; H12 2.02 -0.08 3.70; H13 3.44 -0.78 2.85; O14 1.84 -0.23 1.63; Zr(s) -0.20 -0.05 -1.51; Al(s) -0.66 2.34 0.18; Al(s) -2.70 0.40 -0.04; Al(s) 2.43 -0.54 -0.14"}}, "notes": ["Another path has a saddle in rev-vdW-DF2, at +0.10 eV from this top.", "No barrier was sought between the gas and its adsorbed state.", "In rev-vdW-DF2, r²SCAN+rVV10, optB88-vdW, RPBE the top lies below the reactants or the products, so the barrier is only the rise to the higher of those."], "run_times": ["a search for a fragment's poses with the learned potential PET-MAD (98 atoms): 1,052 s on 16 vCPUs (Intel Xeon).", "a search for a step's saddles with the learned potential PET-MAD (98 atoms): 824 s on 16 vCPUs (AMD EPYC).", "rev-vdW-DF2 search for a saddle and its ends in our DFT code, with the learned potential PET-MAD choosing the steps, 2 runs (98 atoms): 267 to 551 s each on 16 vCPUs (AMD EPYC, Intel Xeon).", "rev-vdW-DF2 relaxation of a slab in our DFT code (84 atoms): 34 s on 16 vCPUs (Intel Xeon).", "rev-vdW-DF2 single point on a slab in our DFT code, with a search for lower electronic states, 3 runs (84 to 98 atoms): 63 to 337 s each on 16 vCPUs (AMD EPYC, Intel Xeon).", "r²SCAN+rVV10 single point on a slab in our DFT code, with a search for lower electronic states, 2 runs (84 to 98 atoms): 99 to 106 s each on 16 vCPUs (AMD EPYC).", "optB88-vdW single point on a slab in our DFT code, with a search for lower electronic states, 2 runs (84 to 98 atoms): 41 to 56 s each on 16 vCPUs (AMD EPYC).", "RPBE single point on a slab in our DFT code, with a search for lower electronic states, 2 runs (84 to 98 atoms): 31 to 64 s each on 16 vCPUs (AMD EPYC, Intel Xeon).", "searches for saddles and their ends with a learned potential, and not DFT (98 atoms): 42 s on one shared H100.", "rev-vdW-DF2 force constants of an adsorbate by finite differences in our DFT code, 3 runs (98 atoms): 367 to 502 s each on 16 vCPUs (AMD EPYC, Intel Xeon)."]}